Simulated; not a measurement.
{"formula": "IrAl4Ge", "space_group": "I4_1/amd", "property": "surface energy and work function", "of": {"face": "(1 0 1)", "termination": "half a plane of Al, with Ge at 0.67 Å beneath it as cut"}, "method": {"name": "r²SCAN on a slab", "program": "dft", "known_error": "In our r²SCAN tests, work functions were 0.2 eV too low on average and up to 0.7 (37 faces of 16 crystals), and five elements' mean surface energies within 21% of measurement; compounds' are untested."}, "notes": ["The surface stress is rough: in our test on one face of a metal, it went from 0.8 to 1.9 N/m with the mesh and the thickness.", "The cut leaves half of one plane on each side, and a face that ends in a whole plane can have very different values.", "The cut breaks 15.1 Al–Ge (2.66 Å), 5.0 Al–Al (2.96 Å) and 5.0 Ir–Al (2.50 Å) bonds per nm², besides 5.0 Al–Al (2.99 Å) contacts, for the two new faces together.", "The slab is bare and stoichiometric. A learned potential (PET-OMat) chose its cut and starting positions, from which r²SCAN relaxed it. A reconstruction may have been missed, and no other thickness was tried.", "The values leave out spin–orbit coupling."], "caution": "Some of these results are doubtful; see the notes after them.", "structure": {"origin_choice": 2, "cell": {"a": 5.985, "c": 11.818}, "sites": [["Ir", "4a", 0, 0.75, 0.125], ["Al", "16f", 0.227, 0, 0], ["Ge", "4b", 0, 0.25, 0.375]], "relaxed_in": "r²SCAN", "starting_structure": "a calculated one from the Alexandria database", "slab": {"atoms": 48, "thickness_A": 10.7, "surface_cell": {"a": 7.27, "b": 11.16, "gamma": 102.1}}}, "values": {"surface_energy_J_per_m2": 1.32, "work_function_eV": 4.39, "tensile_surface_stress_averaged_over_directions_N_per_m": 1.4, "outer_atoms_move_out_from_slab_middle_A": {"Al": {"least": -1.15, "greatest": -0.34}}}, "ground_state": {"method": "r²SCAN", "program": "dft", "energy_above_hull_meV_per_atom": 0, "magnetic_order": "none"}, "notes_on_the_results": {"notes": ["Relaxing forms new Al–Al bonds of 2.73 Å in place of severed ones.", "It moves Al atoms by up to 2.0 Å, so the values are of a face that has rearranged, and may no longer end as it was cut.", "Another cut of this face gives 1.41 J/m², as the mean of its two sides."]}, "run_times": {"this_property": ["The learned potential PET-OMat, first guess at the structure, which DFT may not use (12 atoms): 7 s on 4 vCPUs (Intel Xeon).", "The learned potential PET-OMat, screening and relaxations of candidate slabs, 3 runs (at most 112 atoms): from 55 s (1 face) to 4.5 min (12 faces) on 16 vCPUs (AMD EPYC), summing to 6.9 min.", "r²SCAN relaxation in a fixed cell, 6 runs (cell with vacuum): from 16 s (24 atoms, 49 k-points, 4 steps) to 57 s (48 atoms, 20 k-points, 7 steps) on 16 vCPUs (AMD EPYC), summing to 3.3 min.", "r²SCAN single point, 11 runs: from 17 s (12 atoms, 1,100 k-points) to 60 s (24 atoms, 520 k-points) on 16 vCPUs, summing to 6.0 min.", "Together these used 4.3 vCPU-hours.", "These runs were for 6 cuts of its faces together."]}}